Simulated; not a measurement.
{"formula": "Cd2URuO8", "space_group": "Cmmm", "property": "relaxed structure and formation energy", "method": {"name": "r²SCAN", "program": "dft", "known_error": "On compounds of Pa to Cm in our tests, with or without rVV10, it missed over 50 measured formation enthalpies by 0.07 to 0.08 eV per atom and 147 volumes by 2.2% on average. Its competing phases and elements may have used any of our builds. Put on one zero, their energies agreed within 0.13 meV per atom in nine of ten, but about one magnetic run in fifty ended in another state."}, "notes": ["A learned potential took the relaxation's first steps, and DFT finished it. No distortion of lower symmetry was looked for, except any that an order of spins or orbitals brings, so the crystal may be unstable against one.", "The values with spin–orbit coupling rest on a further run, with no atom moved. All the others leave it out. With Pa to Cm we haven't tested the coupling's effect on the formation energy against measurement, and it can differ much between functionals and between programs.", "The hull is built from a list of measured and predicted phases of these elements, in the same method. Most of those were relaxed by a learned potential and then loosely by DFT, which in a few left the potential's cell as it was.", "In our tests the cohesive energies of 22 transition metals missed by 0.4 eV per atom on average, and a compound carries its elements' errors in proportion.", "In our tests the cohesive energies of Th to Cm missed by up to 1 eV per atom.", "A label such as O1 counts that element's sites, in the structure's order.", "Our list of phases has no other structure of this formula, so none was compared.", "Uranium has no stable isotope, so this crystal is radioactive."], "caution": "Some of these results are doubtful; see the notes after them.", "values": {"formation_energy_eV_per_atom": -1.792, "energy_above_hull_meV_per_atom": 93, "cohesive_energy_eV_per_atom": 4.84, "band_gap_eV": 0.0, "states_at_fermi_level_per_eV_per_atom": 0.2, "unenhanced_sommerfeld_coefficient_mJ_per_K2_per_mol_of_atoms": 0.46, "density_g_per_cm3": 7.2, "volume_Å3_per_atom": 13.3, "magnetic_order": "none", "formation_energy_with_spin_orbit_eV_per_atom": -1.814, "band_gap_with_spin_orbit_eV": 0.0, "states_at_fermi_level_with_spin_orbit_per_eV_per_atom": 0.16, "dimensions_of_bonding": 3, "is_polar": false, "nearest_neighbours_Å": {"Ru–O": 1.77, "U–O": 1.96, "Cd–O": 2.23}, "neighbours": {"Cd": "6 O (2 at 2.23, 2 at 2.26 and 2 at 2.32 Å) [CdO₆ octahedron, angles 84 to 94°]", "U": "6 O (2 at 1.96 and 4 at 2.16 Å) [UO₆ octahedron, uneven bonds, angles 74 to 106°]", "Ru": "6 O (2 at 1.77 and 4 at 2.01 Å, the nearest two 180° apart) [RuO₆ octahedron, uneven bonds, angles 81 to 99°]", "O1": "1 U at 1.96 Å and 2 Cd at 2.26 Å", "O2": "1 Ru at 1.77 Å and 2 Cd at 2.32 Å", "O3": "1 Ru at 2.01 Å, 1 U at 2.16 Å and 1 Cd at 2.23 Å"}, "shortest_distances_of_other_pairs_Å": {"Cd–Cd": 3.15, "U–Ru": 3.25, "Cd–Ru": 3.81, "Cd–U": 3.86}, "lowest_mixture_of_other_formulas": [{"formula": "CdUO4", "space_group": "Cmmm", "share_of_atoms": 0.5, "formation_energy_eV_per_atom": -2.658, "structure_is_from": "the Materials Project"}, {"formula": "Cd2Ru2O7", "space_group": "Fd-3m", "share_of_atoms": 0.458, "formation_energy_eV_per_atom": -1.211, "structure_is_from": "the Materials Project"}, {"formula": "O2", "space_group": "C2/m", "share_of_atoms": 0.042, "formation_energy_eV_per_atom": -0.028, "structure_is_from": "the Materials Project"}], "energy_above_that_mixture_meV_per_atom": 93}, "structure": {"cell": {"a": 6.942, "b": 7.065, "c": 6.51}, "sites": [["Cd", "4k", 0, 0, 0.2584], ["U", "2b", 0.5, 0, 0], ["Ru", "2c", 0.5, 0, 0.5], ["O", "4g", 0.2178, 0, 0], ["O", "4h", 0.2448, 0, 0.5], ["O", "8n", 0, 0.3152, 0.2649]], "relaxed_in": "r²SCAN", "before_relaxation": {"source": "a calculated one from the Alexandria database", "space_group": "Cmmm", "cell": {"a": 7.033, "b": 7.22, "c": 6.545}, "sites": [["Cd", "4k", 0, 0, 0.2575], ["U", "2b", 0.5, 0, 0], ["Ru", "2c", 0.5, 0, 0.5], ["O", "4g", 0.218, 0, 0], ["O", "4h", 0.2415, 0, 0.5], ["O", "8n", 0, 0.3185, 0.2627]]}}, "notes_on_the_results": {"notes": ["The states at the Fermi level are averaged over about 0.1 eV. Its bands overlap so little that this average may be what gives it most of them, so they and the Sommerfeld coefficient are only rough.", "Through its 6 O, Cd shares edges with 2 Cd, and corners with 4 U and 4 Ru. Through its 6 O, U shares edges with 2 Ru, and corners with 8 Cd. Through its 6 O, Ru shares edges with 2 U, and corners with 8 Cd.", "The formation energy is relative to hcp Cd, α-U, hcp Ru and O₂ molecules.", "No lower state came from starting with parallel or opposed spins. The first, coarse run had moments, which died in the relaxation.", "It has no gap, as the valence and conduction bands overlap, by at least 0.05 eV.", "With spin–orbit coupling it has no gap, as the valence and conduction bands touch. Without it there is none, as they overlap by at least 0.05 eV.", "Its bands, in r²SCAN, touch or overlap only slightly, and that functional can close a real gap."]}, "run_times": {"relaxation_and_ground_state": ["The learned potential PET-OMat, first guess at the structure, which DFT may not use (12 atoms): 14 s on 4 vCPUs (AMD EPYC).", "r²SCAN single point, 8 runs: from 10 s (12 atoms, 128 k-points, light settings) to 29 s (24 atoms, 54 k-points, spin-polarised, light settings) on 4 vCPUs (Intel Xeon), summing to 2.4 min.", "r²SCAN single point, 4 runs: from 5 s (12 atoms, 576 k-points) to 31 s (24 atoms, 64 k-points, spin-polarised, light settings) on 16 vCPUs, summing to 72 s.", "r²SCAN relaxation, 2 runs (12 atoms, 256 k-points, spin-polarised, 8 steps): 2.8 to 2.9 min each on 16 vCPUs (Intel Xeon).", "r²SCAN single point with band energies, 2 runs (12 atoms, 256 k-points): 9 s (bands at 236 k-points) and 10 s (bands at 752 k-points) on 16 vCPUs.", "r²SCAN single point with band energies (12 atoms, 256 k-points, bands at 14 k-points): 19 s on 4 vCPUs (Intel Xeon).", "r²SCAN single point with density of states (12 atoms, 108 k-points, 864-point k-mesh for the density of states): 5 s on 16 vCPUs (AMD EPYC).", "r²SCAN+SOC single point with density of states (12 atoms, 108 k-points, 864-point k-mesh for the density of states): 2.1 min on 16 vCPUs (Intel Xeon).", "r²SCAN+SOC single point with band energies (12 atoms, 108 k-points, bands at 13 k-points): 12 s on 16 vCPUs (Intel Xeon).", "Together these used 2.7 vCPU-hours."]}}